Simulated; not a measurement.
{"formula": "LaVO3", "space_group": "P2_1/c", "property": "vacancy", "of": {"defect": "O vacancy", "site": ["O", "4e", 0.1757, 0.2186, 0.4593], "charge": 0}, "method": {"name": "r²SCAN+U (U = 1 eV on V) supercell, relaxed in a fixed cell", "program": "dft"}, "notes": ["It is in an antiferromagnetic supercell of 80 atoms that repeats every 11.0 Å.", "With a U, the energy of elemental O has a shift that is fitted to measured formation enthalpies.", "In the compound the chemical potential of O is at most its element's, and wherever it is lower, the vacancy costs less by as much.", "Only the neutral defect was calculated, though in a crystal with a gap a charged one may cost less.", "An element's sites are numbered in the order in which the structure lists them.", "The remaining notes are on the crystal's structure and ground state.", "In our tests on oxides, the gap in r²SCAN with a U missed measured ones by 0.5 eV on average, and was about as often too wide as too narrow.", "r²SCAN+U can choose the wrong magnetic order, or give one to a crystal that really has none.", "With a U, an order of the d orbitals can distort a crystal far more than it really does."], "caution": "The crystal's structure or ground state is in some doubt; see the notes after the results.", "values": {"formation_energy_with_its_atom_put_in_its_element_eV": 6.19, "element_as": "O₂'s fitted energy", "change_of_net_moment_muB": 2.0}, "structure": {"cell": {"a": 5.558, "b": 5.501, "c": 9.679, "beta": 124.84}, "sites": [["La", "4e", 0.2464, 0.0289, 0.7505], ["V", "2a", 0, 0, 0], ["V", "2d", 0.5, 0, 0.5], ["O", "4e", 0.1757, 0.2186, 0.4593], ["O", "4e", 0.2363, 0.7179, 0.4581], ["O", "4e", 0.3293, 0.0133, 0.2534]], "relaxed_in": "r²SCAN+U (U = 1 eV on V)", "starting_structure": "a measured one from the Crystallography Open Database"}, "ground_state": {"method": "r²SCAN+U", "program": "dft", "energy_above_hull_meV_per_atom": 0, "magnetic_order": "antiferromagnetic"}, "notes_on_the_results": {"notes": ["Of the sites that DFT relaxed, the cheapest is O1.", "Relaxing moves the nearest atoms: 2 V by 0.05 Å inwards on average.", "The crystal's gap in r²SCAN+U is 1.16 eV, and the vacancy leaves 2.0 electrons in it, about 0.4 eV above the valence band. Further filled levels lie up to about 0.1 eV above the valence band.", "Taken as a simple anion's, the vacancy frees two electrons. A U can hold them on single atoms, so relaxations were started with them on chosen atoms, and with none chosen. In the lowest, they go partly to 1 V at 2.0 Å from the empty site. The moment within that atom's sphere is 2.0 μB, against 1.5 in the crystal. Of the three starts, one ended in that state. The start on 1 V at 2.0 Å and 1 V at 4.1 Å didn't finish, and might be lower. The start with none chosen ended with them on no single atom with a U, 0.05 eV higher. Other placements may be lower.", "A learned potential (PET-OMat) gave DFT its first guesses, and found no other low minimum by pushing the atoms around this vacancy. Also relaxed: O2, at the same energy (its largest move is La's 0.11 Å and its highest filled level lies about 0.5 eV above the valence band); O3, 0.03 eV higher (its largest move is V's 0.07 Å).", "The remaining notes are on the crystal's structure and ground state.", "The crystal's structure is within 0.1 Å of space group Pnma.", "The crystal's relaxation began in space group Pnma with 20 atoms in the primitive cell, and didn't keep that symmetry.", "The lowest calculated mixture of competing phases rests on the fitted energy of V, with which that metal's compounds are usually off by 0.1 eV for each of its atoms, and seldom by over 0.3. Alloys and other metal-rich compounds of V are left out in r²SCAN+U, and one of them might lower the mixture."]}, "run_times": {"this_property": ["The learned potential PET-OMat, relaxations of a supercell with a vacancy (79 atoms, 3 defect positions): 79 s on 16 vCPUs (AMD EPYC).", "r²SCAN+U relaxation in a fixed cell, 10 runs (6 k-points, spin-polarised): from 1.9 min (80 atoms, 5 steps) to 7.0 min (79 atoms, 12 steps) on 16 vCPUs (AMD EPYC), summing to 33 min.", "r²SCAN+U single point (20 atoms, 24 k-points, spin-polarised): 22 s on 4 vCPUs (AMD EPYC).", "r²SCAN+U single point, 4 runs (spin-polarised): from 13 s (20 atoms, 64 k-points) to 2.0 min (79 atoms, 16 k-points) on 16 vCPUs (AMD EPYC), summing to 6.2 min.", "r²SCAN+U relaxation in a fixed cell, with its SCF unconverged (79 atoms, 6 k-points, spin-polarised): 8.7 min on 16 vCPUs (AMD EPYC).", "Together these used 13 vCPU-hours.", "Its runs, timed or not, include those on the perfect crystal, but not any shared ones behind its element's energy."]}}